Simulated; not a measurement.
{"formula": "Sr2Bi2O2S3", "space_group": "C2/m", "property": "spin–orbit splittings at the band edges", "method": {"name": "r²SCAN with spin–orbit coupling", "program": "dft", "known_error": "In our tests on 11 semiconductors with no atom heavier than tellurium, r²SCAN's split-off energies were typically 5% under the measured ones (in Carrier and Wei, arXiv:cond-mat/0403409), while its gaps are usually too narrow, and its spin splittings have had only one test against measurement (Sakano et al., arXiv:1205.3005)."}, "notes": ["The bands, and so the gap, were made self-consistent with spin–orbit coupling, with no atom moved.", "The crystal has an inversion, which with time reversal keeps every level twofold, so no band's spins are split.", "Coordinates of k are in the reciprocal axes of the conventional cell.", "The remaining notes are on the crystal's structure and ground state.", "Without spin–orbit coupling, the gap in r²SCAN of a compound of Pb, Bi or Po can be far wider than the real one, as it is in PbTe and Bi₂Te₃.", "With spin–orbit coupling a gap in r²SCAN is usually too narrow, so it needn't be nearer the real one than the gap without."], "structure": {"cell": {"a": 13.143, "b": 3.981, "c": 9.514, "beta": 124.19}, "sites": [["Sr", "4i", 0.0981, 0, 0.3913], ["Bi", "4i", 0.3079, 0, 0.8642], ["O", "4i", 0.313, 0, 0.6509], ["S", "2a", 0, 0, 0], ["S", "4i", 0.3705, 0, 0.2865]], "relaxed_in": "r²SCAN", "starting_structure": "a calculated one, made by putting other elements into a structure from the Materials Project or the Crystallography Open Database and relaxing it with the learned potential PET-OMat"}, "values": {"r²SCAN_gap_without_the_coupling_eV": 1.79, "r²SCAN_gap_with_the_coupling_eV": 1.32, "valence_top_at": "zone-boundary point k = (1, 0, 0)", "conduction_bottom_at": "Γ", "valence_spin_splitting_meV": 0, "valence_spin_splitting_coefficient_α_eV_Å": 0, "conduction_spin_splitting_meV": 0, "conduction_spin_splitting_coefficient_α_eV_Å": 0}, "ground_state": {"method": "r²SCAN", "program": "dft", "energy_above_hull_meV_per_atom": 0, "magnetic_order": "none"}, "notes_on_the_results": {"notes": ["Without the coupling, neither edge is a threefold level that lies clear of the other bands, so no split-off energy is given."]}, "run_times": {"this_property": ["r²SCAN+SOC single point with band energies (9 atoms, 48 k-points, with a search for the band edges over many further k-points): 13 s on 16 vCPUs (AMD EPYC)."]}}